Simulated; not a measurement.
{"formula": "Tl2AgNp3S8", "space_group": "Cm", "property": "effective masses", "method": {"name": "r²SCAN+rVV10 without spin–orbit coupling or phonons, as the bare bands' conductivity masses, averaged over each edge's carriers at 300 K", "program": "The DFT code and BoltzTraP2 26.3.1", "known_error": "We have no test on magnets or on f bands, whose masses depend strongly on the functional."}, "notes": ["A carrier's mass is the harmonic mean over directions.", "The distance to the next band is the least at one k-point, among the states within 0.1 eV of the edge.", "The moments are held in their order, which a real crystal may have lost at 300 K. Another order, even of nearly the same energy, can halve or double a heavy mass.", "In reality an actinide's 5f bands are much changed by spin–orbit coupling and by correlation, which are left out, so the figures for any edge that is made of them are only a rough guide.", "The remaining notes are on the crystal's structure and ground state.", "A partly filled 5f shell has several states in r²SCAN, and a calculation can end in one that is up to 0.1 eV per atom above the lowest, with another gap and another ranking of the magnetic orders. An order of the 5f electrons can distort a crystal far more here than it really does: in our tests it strained a cubic one by 3.5%.", "The ground state's moments on neptunium are the spins alone, without the orbital moments that spin–orbit coupling brings. The real moments on neptunium, and their order, may be quite different, or they may vanish.", "r²SCAN puts the filled 5f levels of neptunium too high and the empty ones too low, so the real gap may be much wider than r²SCAN's.", "The ground state's band edges weren't searched for again with spin–orbit coupling, so its gap with that may be too wide. The ground state's two gaps alone don't show whether spin–orbit coupling has inverted the bands.", "r²SCAN+rVV10 can choose the wrong magnetic order, or give one to a crystal that really has none."], "caution": "Some of these results are doubtful; see the notes after them.", "values": {"electron_mass_mₑ": 1.8, "electron_masses_by_direction_mₑ": {"along b": 0.68, "at 28° from [101]": 9.2, "at 6° from [10−1]": 29}, "electron_density_of_states_mass_mₑ": 3.0, "effective_density_of_conduction_states_at_300_K_per_cm3": 1.3e+20, "distance_to_the_next_conduction_band_of_its_spin_eV": 0.65, "hole_mass_mₑ": 2.9, "hole_masses_by_direction_mₑ": {"along b": 1.0, "normal to the ab plane": 20, "along a": 30}, "hole_density_of_states_mass_mₑ": 5.6, "effective_density_of_valence_states_at_300_K_per_cm3": 3.3e+20, "distance_to_the_next_valence_band_of_its_spin_eV": 0.03}, "structure": {"cell": {"a": 13.904, "b": 7.78, "c": 7.634, "beta": 106.74}, "sites": [["Tl", "2a", 0, 0, 0], ["Tl", "2a", 0.3426, 0, 0.9982], ["Ag", "2a", 0.4527, 0, 0.5101], ["Np", "2a", 0.9301, 0, 0.4852], ["Np", "4b", 0.1809, 0.2518, 0.4771], ["S", "2a", 0.1283, 0, 0.6807], ["S", "2a", 0.2059, 0, 0.258], ["S", "2a", 0.6541, 0, 0.6915], ["S", "2a", 0.7376, 0, 0.2795], ["S", "4b", 0.3772, 0.2385, 0.6696], ["S", "4b", 0.4823, 0.2477, 0.2879]], "relaxed_in": "r²SCAN+rVV10", "starting_structure": "a calculated one from the Alexandria database"}, "ground_state": {"method": "r²SCAN+rVV10", "program": "dft", "energy_above_hull_meV_per_atom": 120, "magnetic_order": "antiferromagnetic", "kind_of_order_is_decided_in_this_method": false}, "notes_on_the_results": {"notes": ["The gap of these bands, 0.14 eV, is well under HSE06's, 0.60, so their edges may be other states than the real ones, or have other shapes.", "The magnetic cell is twice as large as the crystal's primitive cell. That folds the bands, so the next band can be the same one, brought from another wavevector.", "The remaining notes are on the crystal's structure and ground state.", "The crystal's relaxation began in space group R3m with 14 atoms in the primitive cell, and didn't keep that symmetry.", "The magnetic order is undecided, since a start with parallel spins from this structure ends lower.", "Relaxed from the crystal's structure, a start with parallel spins ends as low or lower, so the magnetic order is in doubt."]}, "run_times": {"this_property": ["r²SCAN+rVV10 single point with band energies, 8 runs (28 atoms, 60 k-points, spin-polarised): from 11 min (bands at 23 k-points) to 61 min (bands at 160 k-points) on 16 vCPUs, summing to 4.7 h.", "BoltzTraP2, band interpolation and Boltzmann transport (28 atoms, 16 bands, 419 irreducible k-points): 7 s on 4 vCPUs (AMD EPYC).", "Together these used 76 vCPU-hours."]}}